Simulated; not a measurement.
{"formula": "TlBe2F5", "space_group": "C2/c", "property": "Seebeck coefficient against doping and temperature", "of": {"carriers": "electrons"}, "method": {"name": "Boltzmann equation at a constant relaxation time, on r²SCAN's bands with spin–orbit coupling", "program": "The DFT code and BoltzTraP2 26.3.1", "known_error": "In our only tests with gaps over 1 eV in r²SCAN, on three oxides and TiCoSb, whose gaps reach 2.2 eV, it fell short of all 14 measured coefficients, typically by a third. Our checks add no k-points between the lines that a note describes, so a value can occasionally be off by several times what they show, above all where many bands cross near an edge, as in a supercell."}, "notes": ["Each mass is that of one parabolic band with as many electrons and the same conductivity or Seebeck coefficient.", "The values without an axis are for grains of all orientations side by side. In so low a symmetry the axes are the conductivity's principal ones, which are found anew at each doping and temperature.", "While one sign of carrier conducts, the coefficient depends on how the relaxation time changes with energy, and not on its length. The second set of values has scattering in proportion to the density of states, which in doped crystals missed measurements by more, nearly always falling short, and sometimes had the wrong sign.", "The highest power factor is sought among the dopings of 10¹⁷ to 10²¹ per cm³ that give the coefficient the carriers' own sign, and leave the Fermi level within 0.5 eV of the gap.", "Doping only moves the Fermi level in the static crystal's bands, which is crude at 10²¹ per cm³. Phonon drag and polarons are left out, and whether the crystal can be so doped or so heated isn't calculated.", "The remaining notes are on the crystal's structure and ground state.", "Without spin–orbit coupling, the gap in r²SCAN of a halide of Tl or Pb is typically about 10% too narrow.", "With spin–orbit coupling a gap in r²SCAN is usually too narrow, so it needn't be nearer the real one than the gap without."], "values": {"net_doping_per_cm3": [1e+18, 1e+19, 1e+20, 1e+21], "seebeck_coefficient_microvolt_per_K": {"300 K": [-471, -276, -108, -23], "600 K": [-562, -365, -179, -48], "900 K": [-615, -418, -226, -72]}, "seebeck_coefficient_with_scattering_by_density_of_states_microvolt_per_K": {"300 K": [-423, -231, -74, null], "600 K": [-511, -314, -132, null], "900 K": [-560, -363, -173, -18]}, "seebeck_coefficient_by_axis_microvolt_per_K": {"best conducting": {"300 K": [-471, -276, -108, null], "600 K": [-563, -366, -180, null], "900 K": [-616, -419, -227, null]}, "second": {"300 K": [-471, -276, -108, -26], "600 K": [-562, -364, -178, -51], "900 K": [-615, -418, -226, -77]}, "third": {"300 K": [-470, -276, -108, -25], "600 K": [-561, -364, -178, -48], "900 K": [-614, -416, -224, -72]}}, "conductivity_over_relaxation_time_1e18_per_ohm_m_s": {"300 K": [0.033, 0.33, 3.2, 25], "600 K": [0.032, 0.32, 3.1, 24], "900 K": [0.029, 0.29, 2.9, 22]}, "conductivity_over_relaxation_time_by_axis_1e18_per_ohm_m_s": {"best conducting": {"300 K": [0.045, 0.44, 4.3, null], "600 K": [0.042, 0.42, 4.1, null], "900 K": [0.04, 0.4, 3.9, null]}, "second": {"300 K": [0.028, 0.28, 2.7, 20], "600 K": [0.026, 0.26, 2.6, 20], "900 K": [0.025, 0.24, 2.4, 18]}, "third": {"300 K": [0.028, 0.28, 2.7, 20], "600 K": [0.026, 0.26, 2.5, 19], "900 K": [0.024, 0.24, 2.4, 17]}}, "fermi_level_above_the_conduction_band_bottom_eV": {"300 K": [-0.08, -0.01, 0.08, 0.37], "600 K": [-0.21, -0.09, 0.06, 0.36], "900 K": [-0.37, -0.18, 0.01, 0.34]}, "conductivity_mass_in_electron_masses": {"300 K": [0.84, 0.85, 0.88, 1.1], "600 K": [0.89, 0.89, 0.92, 1.2], "900 K": [0.96, 0.96, 0.98, 1.3]}, "seebeck_mass_in_electron_masses": {"300 K": [0.84, 0.84, 0.85, 0.75], "600 K": [0.85, 0.85, 0.86, 0.81], "900 K": [0.86, 0.86, 0.86, 0.83]}, "highest_power_factor_over_relaxation_time_1e10_W_per_m_K2_s": {"300 K": 3.8, "600 K": 10, "900 K": 17}, "doping_at_that_power_factor_per_cm3": {"300 K": 7e+19, "600 K": 2e+20, "900 K": 3e+20}, "seebeck_coefficient_at_that_power_factor_microvolt_per_K": {"300 K": -132, "600 K": -139, "900 K": -151}, "gap_of_these_bands_eV": 4.93}, "structure": {"cell": {"a": 8.053, "b": 4.634, "c": 12.253, "beta": 91.19}, "sites": [["Tl", "4a", 0, 0, 0], ["Be", "8f", 0.1675, 0.4791, 0.2034], ["F", "4e", 0, 0.5907, 0.25], ["F", "8f", 0.1701, 0.4948, 0.5815], ["F", "8f", 0.1892, 0.1564, 0.2398]], "relaxed_in": "r²SCAN", "starting_structure": "a calculated one from the Materials Project"}, "ground_state": {"method": "r²SCAN", "program": "dft", "energy_above_hull_meV_per_atom": 3, "magnetic_order": "none"}, "notes_on_the_results": {"notes": ["The bands have a gap of 4.93 eV, against a gap of 5.14 eV without spin–orbit coupling.", "The sums count the calculated bands' states within 1.2 eV of the band edges, with BoltzTraP2's limit on the Fermi function's argument (fd._FD_XMAX) set to 60. For the second set, our script finds the mean squared velocity at each energy in bins of 0.005 meV, on up to eight randomly shifted k-meshes.", "BoltzTraP2 interpolated the bands from 651 k-points that symmetry leaves distinct, and misses further points near the edges by about 1 meV. The crystal's lattice planes lie up to 12.3 Å apart, so each k-point near a band edge was put on a line of 12 across the zone, at right angles to those planes. As a check, the sums were repeated with lines of half as many, and with a Fourier series that is smoother from one line to the next, each time with other random shifts. That changes the given tables of Seebeck coefficients and conductivities by 5% or less, with a coefficient's size taken as at least 86 μV/K and at most 500. Any that it changes by over 5%, or doesn't give, is null, as is an axis's coefficient wherever its conductivity is. So is any mass or power factor that rests on one, or itself changes by over 10%, or whose best doping isn't settled.", "The remaining notes are on the crystal's structure and ground state.", "The crystal's relaxation began in space group P2/c with 32 atoms in the primitive cell, and ended within 0.03 Å of the higher symmetry of space group C2/c."]}, "run_times": {"this_property": ["r²SCAN+SOC single point with band energies, 3 runs (16 atoms, 50 k-points): from 11 s (bands at 5 k-points) to 71 s (bands at 237 k-points) on 16 vCPUs, summing to 1.8 min.", "r²SCAN+SOC single point with band energies, 2 runs (16 atoms, 50 k-points, bands at 199 k-points): 27 to 31 s each on 16 vCPUs (Intel Xeon).", "BoltzTraP2, band interpolation and Boltzmann transport, 3 runs (16 atoms, 4 bands): from 11 s (651 irreducible k-points) to 14 s (345 irreducible k-points) on 4 vCPUs (Intel Xeon), summing to 39 s.", "Together these used 46 vCPU-minutes."]}}